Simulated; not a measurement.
{"formula": "ErAsSe", "space_group": "Pnma", "property": "Bader charges", "method": {"name": "r²SCAN, with Bader's analysis of the density", "program": "our DFT code", "known_error": "In our tests on ten compounds of lanthanides with 4f in the core, our DFT code's charge on the lanthanide was 0.03 to 0.08 e higher than VASP's, and no other element's differed by more."}, "notes": ["A Bader charge is not an oxidation state: in a salt it's usually smaller, and in an alloy it also counts how the atoms share the space.", "Our own script averages the atoms' charges, and gives any maximum of the density on a bond between two like atoms of a non-metal or metalloid to those atoms.", "Electrons between the atoms, as in an electride, count as an atom's unless the density has a maximum there.", "The remaining notes are on the crystal's structure and ground state.", "Er is calculated as trivalent, with its 4f electrons held in the core, so their moment and levels are left out. Its PAW file is pslibrary's, regenerated with an added f projector that was set by agreement with VASP."], "caution": "The crystal's structure or ground state is in some doubt; see the notes after the results.", "values": {"mean_charges_e": {"Er": 1.82, "As": -0.57, "Se": -1.25}, "mean_basin_volumes_Å3": {"Er": 15.0, "As": 22.8, "Se": 27.4}}, "structure": {"cell": {"a": 17.328, "b": 3.862, "c": 3.896}, "sites": [["Er", "4c", 0.1397, 0.25, 0.2353], ["As", "4c", 0.0016, 0.25, 0.7154], ["Se", "4c", 0.3124, 0.25, 0.2376]], "relaxed_in": "r²SCAN", "starting_structure": "a calculated one from the Materials Project"}, "ground_state": {"method": "r²SCAN", "program": "our DFT code", "energy_above_hull_meV_per_atom": 0, "magnetic_order_without_4f_moments": "none"}, "notes_on_the_results": {"notes": ["The remaining notes are on the crystal's structure and ground state.", "The ground state's bands, in r²SCAN, touch or overlap only slightly, and that functional can close a real gap."]}, "run_times": {"this_property": ["Our DFT code, r²SCAN single point with Bader charges (12 atoms, 160 k-points): 33 s on 4 vCPUs (AMD EPYC)."]}}